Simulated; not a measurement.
{"formula": "C6H8NNaO5", "space_group": "Ima2", "property": "refractive index and optical absorption", "method": {"name": "r²SCAN+rVV10 by independent particles, moved to HSE06's gap, without excitons, local fields, phonons or spin–orbit coupling", "program": "dft", "known_error": "In our tests on 54 crystals with direct gaps over 1.2 eV, it missed the refractive index measured below the gap by 3% on average, while Abbe numbers were about a quarter too high, and absorption near the edge was often only half the measured."}, "notes": ["Local fields would lower the index and the absorption most for light polarised perpendicular to its chains.", "The onsets share the error of HSE06's gap. In our tests on 150 semiconductors to which it gave 1 to 4 eV, HSE06 missed the measured gap by 0.3 eV on average, and was up to about 1 eV too narrow in ionic ones.", "Coordinates of k are in the reciprocal axes of the conventional cell.", "The remaining notes are on the crystal's structure and ground state.", "The gap in r²SCAN+rVV10 is typically 20 to 30% too narrow, by our tests."], "values": {"refractive_index_at_long_wavelengths": 1.78, "electronic_permittivity": 3.24, "refractive_index_at_589_nm": 1.92, "refractive_index_at_589_nm_by_polarisation": {"along a": 1.45, "along b": 2.48, "along c": 1.81}, "birefringence_at_long_wavelengths": 0.696, "birefringence_at_589_nm": 1.027, "abbe_number": 5.2, "onset_of_direct_absorption_at_1_per_μm_eV": 2.88, "onset_above_band_gap_eV": 0.1, "onset_of_direct_absorption_at_10_per_μm_eV": 3.12, "direct_absorption_at_589_nm_per_μm": 0, "efficiency_of_an_ideal_solar_cell_0.5_μm_thick_by_direct_absorption_percent": 5.6}, "structure": {"cell": {"a": 6.689, "b": 19.485, "c": 6.42}, "sites": [["Na", "4b", 0.25, 0.2315, 0.0013], ["C", "4b", 0.25, 0.0059, 0.4549], ["C", "4b", 0.25, 0.0282, 0.6621], ["C", "4b", 0.25, 0.5188, 0.3272], ["C", "4b", 0.25, 0.5632, 0.9137], ["C", "4b", 0.25, 0.5879, 0.2858], ["C", "4b", 0.25, 0.6123, 0.0773], ["O", "4b", 0.25, 0.1179, 0.8919], ["O", "4b", 0.25, 0.1412, 0.5608], ["O", "4b", 0.25, 0.6777, 0.0378], ["O", "8c", 0.0035, 0.2362, 0.2553], ["N", "4b", 0.25, 0.0994, 0.7068], ["H", "4b", 0.25, 0.0438, 0.3315], ["H", "4b", 0.25, 0.4995, 0.4851], ["H", "4b", 0.25, 0.5821, 0.7548], ["H", "4b", 0.25, 0.6254, 0.4107], ["H", "8c", 0.0831, 0.708, 0.8434], ["H", "8c", 0.0866, 0.7303, 0.1911]], "relaxed_in": "r²SCAN+rVV10", "starting_structure": "a measured one from the Crystallography Open Database"}, "ground_state": {"method": "r²SCAN+rVV10", "program": "dft", "energy_above_hull_meV_per_atom": 293, "magnetic_order": "none"}, "notes_on_the_results": {"notes": ["Every transition is moved up by 0.69 eV, which makes the least direct gap 2.84 eV, as in HSE06. The band gap in HSE06 is 2.78 eV, and without phonons nothing is absorbed between the two.", "The transition across r²SCAN+rVV10's least direct gap, at the zone-boundary point k = (0, 1, 0), is weak: its Kane energy 2|p|²/m is 0.01 eV, as a mean over polarisations (0.00 along a, 0.00 along b and 0.04 along c). The first transition at that point whose mean Kane energy is 1 eV or more lies 0.22 eV higher.", "Some polarisation reaches 1 per μm at 2.86 eV, and at 4.02 eV all of them do, a spread of 1.16 eV. By axis, it is first reached at 4.02 eV along a, 2.87 eV along b and 2.86 eV along c.", "Up to 10 eV, the mean ε₂, smoothed, has 6 peaks, of which the lowest in energy and the most prominent are 12 at 3.2 eV, 3.3 at 5.4 eV, 1.8 at 5.9 eV and 1.4 at 7.4 eV.", "The mean indices, the absorption, its onsets and the efficiency are from n and k averaged over the three principal polarisations, whose permittivities are the eigenvalues of the complex tensor. The electronic permittivity is the mean of those eigenvalues in the static limit, and so needn't be the mean index squared.", "Sunlight (AM1.5G) offers 3.2 mA/cm² above the band gap of 2.78 eV, of which a film 500 nm thick on a mirror, with no reflection at its front, absorbs 2.5 by direct transitions. With only the radiative loss of a perfect absorber with that gap, a film's efficiency would be 5.6%.", "At photon energies where a polarisation has a negative ε₁ and an ε₂ under 0.05, it reflects light and hardly absorbs it, so its k counts as zero in the absorption, the onsets and the efficiency."]}, "run_times": {"this_property": ["HSE06 single point with band energies (42 atoms, 32 k-points, bands at 4 k-points): 68 s on 16 vCPUs (AMD EPYC).", "r²SCAN+rVV10 single point with independent-particle optics, 2 runs (42 atoms, 36 k-points): 28 s (1 k-point for the optics, 55 empty bands) and 2.9 min (102 empty bands) on 16 vCPUs (AMD EPYC).", "Together these used 71 vCPU-minutes."]}}